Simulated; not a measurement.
{"formula": "CeScGe", "space_group": "I4/mmm", "property": "a calculation that gave no result", "of": {"calculation": "magnetocrystalline anisotropy", "settings": {"functional": "r2SCAN", "self-consistent": false}}, "method": {"name": "magnetocrystalline anisotropy, for the crystal as relaxed in r²SCAN", "program": "dft"}, "notes": ["The remaining notes are on the crystal's structure and ground state.", "r²SCAN leaves the 4f electron of trivalent Ce at the Fermi level, which can make an insulator a metal. A partly filled 4f shell has several states in r²SCAN, and a calculation can end in one that is up to 0.1 eV per atom above the lowest.", "r²SCAN can give a metal moments that are too large, or that the real one lacks, and can choose the wrong order."], "caution": "The crystal's structure or ground state is in some doubt; see the notes after the results.", "structure": {"cell": {"a": 4.322, "c": 16.169}, "sites": [["Ce", "4e", 0, 0, 0.1794], ["Sc", "4c", 0, 0.5, 0], ["Ge", "4e", 0, 0, 0.3806]], "relaxed_in": "r²SCAN", "starting_structure": "a calculated one from the Materials Project"}, "ground_state": {"method": "r²SCAN", "program": "dft", "energy_above_hull_meV_per_atom": 1, "magnetic_order": "antiferromagnetic", "kind_of_order_is_decided_in_this_method": false}, "notes_on_the_results": {"notes": ["The anisotropy is not settled, since the spins' response to spin–orbit coupling could not be solved.", "The remaining notes are on the crystal's structure and ground state.", "The magnetic order is undecided, since the states that were compared may fill their orbitals differently."]}, "run_times": {"this_calculation": ["r²SCAN single point with force-theorem magnetic anisotropy, stopped by an error (12 atoms, 144 k-points, spin-polarised): 55 s on 16 vCPUs (AMD EPYC)."]}}